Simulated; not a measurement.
{"formula": "Rb2(H3PO4)(SeO4)", "space_group": "Pc", "property": "Seebeck coefficient against doping and temperature", "of": {"carriers": "electrons"}, "method": {"name": "Boltzmann equation at a constant relaxation time, on HSE06's bands with spin–orbit coupling, as our own script fitted them to its levels and r²SCAN's", "program": "The DFT code and BoltzTraP2 26.3.1", "known_error": "In our only tests with gaps over 1 eV in r²SCAN, on three oxides and TiCoSb, whose gaps reach 2.2 eV, it fell short of all 14 measured coefficients, typically by a third."}, "notes": ["BoltzTraP2 interpolated the bands from 78 k-points that symmetry leaves distinct, and misses further points near the edges by about 2 meV.", "Each mass is that of one parabolic band with as many electrons and the same conductivity or Seebeck coefficient.", "The values without an axis are for grains of all orientations side by side. In so low a symmetry the axes are the conductivity's principal ones, which are found anew at each doping and temperature.", "While one sign of carrier conducts, the coefficient depends on how the relaxation time changes with energy, and not on its length. The second set of values has scattering in proportion to the density of states, which in doped crystals missed measurements by more, nearly always falling short, and sometimes had the wrong sign.", "The highest power factor is sought among the dopings of 10¹⁷ to 10²¹ per cm³ that give the coefficient the carriers' own sign, and leave the Fermi level within 0.5 eV of the gap.", "Doping only moves the Fermi level in the static crystal's bands, which is crude at 10²¹ per cm³. Phonon drag and polarons are left out, and whether the crystal can be so doped or so heated isn't calculated.", "The remaining notes are on the crystal's structure and ground state.", "The gap in r²SCAN is typically 20 to 30% too narrow, by our tests."], "caution": "The crystal's structure or ground state is in some doubt; see the notes after the results.", "values": {"net_doping_per_cm3": [1e+18, 1e+19, 1e+20, 1e+21], "seebeck_coefficient_microvolt_per_K": {"300 K": [-430, -237, -82, -18], "600 K": [-520, -324, -145, -33], "900 K": [-574, -376, -189, -46]}, "seebeck_coefficient_with_scattering_by_density_of_states_microvolt_per_K": {"300 K": [-379, -191, -52, 4], "600 K": [-469, -274, -101, 2], "900 K": [-519, -323, -138, -3]}, "seebeck_coefficient_by_axis_microvolt_per_K": {"best conducting": {"300 K": [-429, -236, -83, -24], "600 K": [-521, -325, -147, -44], "900 K": [-578, -380, -194, -60]}, "second": {"300 K": [-430, -237, -82, -19], "600 K": [-519, -323, -142, -34], "900 K": [-569, -372, -182, -45]}, "third": {"300 K": [-430, -238, -82, -8], "600 K": [-520, -324, -144, -16], "900 K": [-574, -377, -189, -26]}}, "conductivity_over_relaxation_time_1e18_per_ohm_m_s": {"300 K": [0.045, 0.45, 4.3, 31], "600 K": [0.043, 0.43, 4.1, 30], "900 K": [0.041, 0.41, 3.9, 28]}, "conductivity_over_relaxation_time_by_axis_1e18_per_ohm_m_s": {"best conducting": {"300 K": [0.047, 0.47, 4.5, 37], "600 K": [0.045, 0.45, 4.4, 36], "900 K": [0.043, 0.43, 4.2, 34]}, "second": {"300 K": [0.045, 0.45, 4.3, 30], "600 K": [0.043, 0.43, 4.1, 29], "900 K": [0.04, 0.4, 3.8, 27]}, "third": {"300 K": [0.043, 0.42, 4.1, 26], "600 K": [0.041, 0.41, 3.9, 24], "900 K": [0.039, 0.39, 3.7, 23]}}, "fermi_level_above_the_conduction_band_bottom_eV": {"300 K": [-0.06, 0.0, 0.12, 0.5], "600 K": [-0.18, -0.06, 0.1, 0.49], "900 K": [-0.33, -0.14, 0.07, 0.47]}, "conductivity_mass_in_electron_masses": {"300 K": [0.63, 0.63, 0.66, 0.91], "600 K": [0.66, 0.66, 0.68, 0.95], "900 K": [0.69, 0.69, 0.72, 1.0]}, "seebeck_mass_in_electron_masses": {"300 K": [0.61, 0.61, 0.62, 0.59], "600 K": [0.62, 0.62, 0.62, 0.55], "900 K": [0.62, 0.62, 0.63, 0.52]}, "highest_power_factor_over_relaxation_time_1e10_W_per_m_K2_s": {"300 K": 3.2, "600 K": 8.6, "900 K": 15}, "doping_at_that_power_factor_per_cm3": {"300 K": 4e+19, "600 K": 1e+20, "900 K": 2e+20}, "seebeck_coefficient_at_that_power_factor_microvolt_per_K": {"300 K": -137, "600 K": -137, "900 K": -147}, "gap_of_these_bands_eV": 6.41}, "structure": {"cell": {"a": 7.478, "b": 7.7, "c": 9.683, "beta": 128.17}, "sites": [["Rb", "2a", 0, 0.0689, 0], ["Rb", "2a", 0.2165, 0.4373, 0.436], ["H", "2a", 0.5089, 0.3417, 0.8344], ["H", "2a", 0.6421, 0.2626, 0.2519], ["H", "2a", 0.7306, 0.2267, 0.6061], ["P", "2a", 0.762, 0.4449, 0.4727], ["Se", "2a", 0.469, 0.0626, 0.9695], ["O", "2a", 0.2641, 0.0791, 0.3829], ["O", "2a", 0.4327, 0.2181, 0.0687], ["O", "2a", 0.4662, 0.1527, 0.8125], ["O", "2a", 0.5202, 0.4756, 0.8333], ["O", "2a", 0.7202, 0.0285, 0.6138], ["O", "2a", 0.7846, 0.2935, 0.3761], ["O", "2a", 0.7589, 0.3571, 0.618], ["O", "2a", 0.9509, 0.4282, 0.0537]], "relaxed_in": "r²SCAN", "starting_structure": "a calculated one from the Materials Project"}, "ground_state": {"method": "r²SCAN", "program": "dft", "energy_above_hull_meV_per_atom": 0, "magnetic_order": "none"}, "notes_on_the_results": {"notes": ["The bands are r²SCAN's, corrected by a fit to HSE06's own levels at 36 k-points. Near the edges the fit misses a point that is left out of it by about 2 meV, on average.", "The bands have a gap of 6.41 eV, against a gap of 5.15 eV in r²SCAN with spin–orbit coupling.", "Within 0.3 eV of their bottom, the conduction bands have minima at Γ (one valley).", "The remaining notes are on the crystal's structure and ground state.", "Learned potentials relaxed some other structures of this formula and put them higher, and DFT didn't calculate them, so one may still be lower."]}, "run_times": {"this_property": ["r²SCAN+SOC single point with band energies, 4 runs (30 atoms, 3×3×3 k-mesh): from 31 s (bands at 5 k-points) to 2.1 min (bands at 81 k-points) on 16 vCPUs (AMD EPYC), summing to 4.2 min.", "Gaussian-process model of a hybrid's correction to the bands, 3 runs: 1 to 2 s each on 4 vCPUs (AMD EPYC), summing to 4 s.", "HSE06+SOC single point with band energies, 4 runs (30 atoms, 12 k-points, light settings): from 1.7 min (bands at 6 k-points) to 6.0 min (bands at 9 k-points) on 32 vCPUs, summing to 16 min.", "BoltzTraP2, band interpolation and Boltzmann transport (30 atoms, 36 bands, 78 irreducible k-points): 7 s on 4 vCPUs (AMD EPYC).", "BoltzTraP2, band interpolation and search for valleys (30 atoms, 36 bands, 78 irreducible k-points): 3 s on 4 vCPUs (AMD EPYC).", "Together these used 9.6 vCPU-hours."]}}